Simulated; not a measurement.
{"formula": "BaMgRhIn2", "space_group": "P4/mmm", "property": "orbital make-up of the electronic states", "method": {"name": "r²SCAN, with Löwdin's projections of the states", "program": "our DFT code", "known_error": "In our tests on 61 crystals, our DFT code and VASP agreed within 0.05 eV on a centre and 1 point on a share nine times in ten, but another choice of orbitals often changes a share by 10 to 60% of itself, and typically moves a centre by 0.1 eV, or by 0.3 for an early metal's d and 0.7 for a metal's p."}, "notes": ["Our DFT code projects the states on free atoms' orbitals, made orthogonal by Löwdin's method, and our own script averages over energy, so counts and shares are approximate.", "A shell's centre is the mean energy of the middle 80% of its filled states, over all its element's atoms, and its marks are the means around their 10% and 90% points. Its count includes its share of the bonds, so a formally empty shell has one too.", "Energies are from the Fermi level, and states are counted down to −12 eV, or −17 for Ba 5p, In 5s and In 5p. A shell may have gaps between its marks, so its centre is a mean and needn't be a level. Weight in a distant band can pull a mark far out, and the centre too.", "Densities of states are of both spins, and are converged to about 5%, except beside narrow peaks and in dips. Those at the Fermi level are averaged over about 0.1 eV, so beside a steep edge they take in its tail.", "The rest of the states lies in shells that aren't named, such as most elements' outer s, or in no orbital, as between the atoms. Most metals' empty p shells aren't projected on, so their neighbours' counts and shares take in part of that weight.", "The empty d shell of Ba is projected on for the shares, and not for the counts.", "The d shell of Ba is wide enough to take in part of the neighbours' states, so its weight at the Fermi level can be too high.", "These states are calculated without spin–orbit coupling, which would split Ba 5p and In 5p."], "caution": "The crystal's structure or ground state is in some doubt; see the notes after the results.", "structure": {"cell": {"a": 5.178, "c": 5.085}, "sites": [["Ba", "1a", 0, 0, 0], ["Mg", "1c", 0.5, 0.5, 0], ["Rh", "1d", 0.5, 0.5, 0.5], ["In", "2e", 0, 0.5, 0.5]], "relaxed_in": "r²SCAN", "starting_structure": "a calculated one from the Alexandria database"}, "values": {"filled_shells": {"Ba 5p": {"electrons_per_atom": 5.9, "centre_eV": -14.2, "lower_mark_eV": -14.4, "upper_mark_eV": -14.1}, "Rh 4d": {"electrons_per_atom": 8.6, "centre_eV": -2.69, "lower_mark_eV": -3.6, "upper_mark_eV": -1.7}, "In 5s": {"electrons_per_atom": 1.4, "centre_eV": -5.58, "lower_mark_eV": -7.1, "upper_mark_eV": -3.3}, "In 5p": {"electrons_per_atom": 2.4, "centre_eV": -2.22, "lower_mark_eV": -5.6, "upper_mark_eV": -0.4}}, "states_at_the_fermi_level_per_eV_per_atom": 0.48, "mean_states_per_eV_per_atom_in_ranges_from_the_fermi_level": {"−1.5 to 0 eV": 0.43, "−0.3 to 0 eV": 0.48, "0 to 0.3 eV": 0.55, "0 to 1.5 eV": 0.46}, "shares_at_the_fermi_level_percent": {"Ba 5d": 37, "In 5p": 33, "Rh 4d": 21, "In 5s": 2, "the rest": 7}, "states_at_the_fermi_level_per_eV_per_atom_of_its_element": {"Ba 5d": 0.89, "Rh 4d": 0.51, "In 5s": 0.018, "In 5p": 0.39}}, "ground_state": {"method": "r²SCAN", "program": "our DFT code", "energy_above_hull_meV_per_atom": 80, "magnetic_order": "ferromagnetic"}, "notes_on_the_results": {"notes": ["Within 1.5 eV of the Fermi level the density of states, per eV and atom and averaged over about 0.1 eV, is highest (0.55) at +0.15 eV. Within 1.5 eV of the Fermi level it is lowest (0.36) at the lower end of that range.", "The remaining notes are on the crystal's structure and ground state.", "DFT often gives a metal weak moments that the real one lacks, so this one's may not be real."]}, "run_times": {"this_property": ["Our DFT code, r²SCAN single point with density of states, 2 runs (5 atoms, 7×7×7 k-mesh, 13×13×13 k-mesh for the density of states, spin-polarised): 21 to 25 s each on 16 vCPUs (AMD EPYC).", "Of these, the runs added for the analysis of the shells (methods run: r²SCAN) used 6.7 vCPU-minutes.", "Of these, the runs added for the analysis of the Fermi level (methods run: r²SCAN) used 5.6 vCPU-minutes.", "A calculation may also rest on runs that weren't added for it."]}}